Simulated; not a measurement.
{"formula": "Li2AmBr6", "space_group": "P-31m", "property": "magnetic ordering temperature, exchange couplings and magnons", "method": {"name": "r²SCAN+rVV10 fit to collinear orders' energies, with a classical Monte Carlo", "program": "The DFT code and UppASD 6.0.2", "known_error": "Our tests had too few crystals with such spins to give its error."}, "notes": ["These values belong to the calculated collinear order, which may well not be the real one, and another order would have others.", "The couplings are from the energies of collinear orders, with the relaxed crystal held. 14 runs were made, in cells of up to 36 atoms. The k-meshes have 20 to 48 points. The order's distortion, which is averaged out of the structure, is left out of these runs too. It lowers the calculated order, so the model can understate that order's stability and its ordering temperature.", "The Curie–Weiss temperature is much rougher than an ordering temperature, and can have the wrong sign where couplings compete.", "With the same couplings, quantum spins S would have mean-field and Curie–Weiss temperatures (S + 1)/S times as large as these classical ones.", "The remaining notes are on the crystal's structure and ground state.", "Nearly all the compounds of Am from which the hull is built are copies of like elements' compounds, so a missing competing phase is likelier than usual.", "A partly filled 5f shell has several states in r²SCAN, and a calculation can end in one that is up to 0.1 eV per atom above the lowest, with another gap and another ranking of the magnetic orders. In our tests against measurement, r²SCAN bound trivalent americium too weakly, by about 0.8 eV for each Am atom, and tetravalent by 0.4. So it can make americium divalent where it really isn't.", "r²SCAN puts the filled 5f levels of americium too high and the empty ones too low, so the real gap may be much wider than r²SCAN's, as it was by 1.5 to 2 eV in our tests of three dioxides.", "r²SCAN+rVV10 can choose the wrong magnetic order, or give one to a crystal that really has none."], "caution": "Some of these results are doubtful; see the notes after them.", "structure": {"cell": {"a": 6.853, "c": 6.185}, "sites": [["Li", "2c", "1/3", "2/3", 0], ["Am", "1a", 0, 0, 0], ["Br", "6k", 0.3379, 0, 0.2454]], "relaxed_in": "r²SCAN+rVV10", "starting_structure": "a calculated one, made by putting other elements into a structure from the Materials Project or the Crystallography Open Database, with its cell estimated from like compounds, by learned potentials and a fit to DFT's volumes"}, "values": {"neel_temperature_K": null}, "ground_state": {"method": "r²SCAN+rVV10", "program": "dft", "energy_above_hull_meV_per_atom": 44, "magnetic_order": "antiferromagnetic"}, "notes_on_the_results": {"notes": ["The fit is too poor for any of the figures below to be given as a value. Such a misfit comes from couplings of more than two spins, from orbitals that are filled differently in different orders, or from longer couplings than could be fitted.", "They are fitted to E = −Σ J e·e over pairs of unit vectors, so a positive J favours parallel spins. There are 4 couplings, out to 9.2 Å, which take in those of longer bonds. Of the couplings, 3 are too small to tell from none, and taken as none. The fit misses the energies by 1.7 meV per spin, where those energies span 5.5 meV per spin. The spins are Am 5.0 μB, by the orders' net moments. Spin–orbit coupling is left out, and the functional describes the f moments of Am badly, so what follows may be far from the truth.", "The chief couplings in meV, each with the first atom's number of such neighbours and how their spins lie: Am–Am −0.68 (6 at 6.85 Å, 67% opposed).", "All of one atom's couplings add up to: Am +1.36 meV. In such a sum each counts as positive where it favours this order. In the model, parallel spins lie 2.7 meV per spin above this order, with the structure held.", "Cooled in UppASD, the model ends in a spiral or canted state, 0.34 meV per spin below this order. That gain is 33.3% of the cooled state's energy. In that state the Am–Am pairs at 6.85 Å that are parallel in this order have a mean cosine of −0.50, and the Am–Am pairs at 6.85 Å that are opposed in this order have a mean cosine of −0.50. The gain is under twice what the fit misses its own energies by, so it doesn't show which state is really lower.", "In a classical Monte Carlo (UppASD) the cooled state orders at 2.4 K, against 7.9 K in mean field. That state isn't the collinear order that was calculated. In one direction its order has next to no stiffness, since its layers or chains are hardly coupled or since couplings cancel, and a lone layer or chain of such spins never quite orders. So the Monte Carlo's figure is only an estimate: the temperature at which the order spreads across the finite sample that was simulated, or across one of its layers. Whether and where the real crystal orders would depend on its anisotropy and on quantum fluctuations, which are left out. The Curie–Weiss temperature is −16 K for these classical spins.", "The remaining notes are on the crystal's structure and ground state.", "The ground state's moments on americium are the spins alone, without the orbital moments that spin–orbit coupling brings. The real moments on americium, and their order, may be quite different, or they may vanish.", "In its magnetic order, a distortion strains the crystal by up to 1.8% and shifts atoms by up to 0.03 Å, which is averaged out in the structure that is given."]}, "run_times": {"this_property": ["r²SCAN+rVV10 single point, 14 runs (spin-polarised): from 20 s (18 atoms, 40 k-points) to 3.8 min (36 atoms, 24 k-points) on 16 vCPUs, summing to 23 min.", "UppASD, classical Heisenberg Monte Carlo temperature scan with the model's ground state (2 spins and 6 couplings per cell, supercells of some thousands of spins): 48 s on 16 vCPUs (Intel Xeon).", "Together these used 6.3 vCPU-hours."]}}